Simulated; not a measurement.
{"formula": "Rh5Si2B", "space_group": "Pbam", "property": "electric field gradients and quadrupole couplings", "method": {"name": "r²SCAN", "program": "dft", "known_error": "In our tests on 74 crystals, 83 quadrupole couplings of various elements lay typically 10% from the measured ones, and within 25% four times in five, though small ones can be far off."}, "notes": ["The gradients are for atoms at rest. Vzz is the tensor's principal value of largest size. A coupling is the size of eQVzz/h, for the isotope's tabulated quadrupole moment Q (Stone, IAEA, INDC(NDS)-0833, 2021). A site's number counts its element's sites in the structure's order."], "caution": "Some of these results are doubtful; see the notes after them.", "values": {"sites": {"Rh1": {"Vzz_1e21_V_per_m2": -4.04, "asymmetry": 0.49}, "Rh2": {"Vzz_1e21_V_per_m2": -1.73, "asymmetry": 0.94}, "Rh3": {"Vzz_1e21_V_per_m2": 5.61, "asymmetry": 0.5}, "Si": {"Vzz_1e21_V_per_m2": 2.69, "asymmetry": 0.17}, "B": {"Vzz_1e21_V_per_m2": 1.02, "asymmetry": 0.87, "Vzz_axis": "at 85° to its shortest bond (to Rh)", "isotope": "11B", "quadrupole_coupling_size_MHz": 0.997, "highest_NQR_line_MHz": 0.558}}}, "structure": {"cell": {"a": 5.902, "b": 9.232, "c": 3.677}, "sites": [["Rh", "2a", 0, 0, 0], ["Rh", "4g", 0.1437, 0.2999, 0], ["Rh", "4h", 0.1766, 0.5881, 0.5], ["Si", "4h", 0.0683, 0.833, 0.5], ["B", "2c", 0, 0.5, 0]], "relaxed_in": "r²SCAN", "starting_structure": "a calculated one from the Alexandria database"}, "ground_state": {"method": "r²SCAN", "program": "dft", "energy_above_hull_meV_per_atom": 48, "magnetic_order": "none"}, "notes_on_the_results": {"notes": ["By Löwdin's projections, B's p orbital along the axis of Vzz holds 0.75 electrons, and the two across it 0.85 each on average. These counts move charge from anions to cations, so they compare only between sites with like neighbours, and to about 0.03 electron. In our tests an imbalance of under 0.2 electron followed the gradient poorly.", "At Rh1, Rh2, Rh3 and Si, a coarser mesh of k-points may change the gradient by up to a quarter, or by 0.04 × 10²¹ V/m² where it is small.", "Where the asymmetry is near 1, Vzz's sign and axis say little."]}, "run_times": {"this_property": ["r²SCAN single point with electric field gradients, 2 runs (16 atoms): 15 s (432 k-points) and 28 s (972 k-points) on 16 vCPUs (Intel Xeon).", "r²SCAN single point (16 atoms, 432 k-points): 15 s on 16 vCPUs (AMD EPYC).", "Together these used 15 vCPU-minutes."]}}